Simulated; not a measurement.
{"property": "adsorption energy", "adsorbate": "Mn(iPr-amd)2", "adsorbate_name": "bis(N,N'-diisopropylacetamidinato)manganese", "adsorbate_formula": "C16H34MnN4", "surface": "bare Cu(111)", "series": ["Adsorption of compounds of Mn on bare Cu(111), changing the ligands", "Adsorption of the compounds M(iPr-amd)2 on bare Cu(111), changing the central atom M", "Adsorption of Mn(iPr-amd)2 on the metals, nitrides and oxides that meet in selective deposition, changing the surface"], "definition": "The energy of the slab with one adsorbate, less those of the relaxed clean slab and the free adsorbate, so that a negative one means binding. It has no zero-point, thermal or spin–orbit term.", "method": "Plane-wave PAW DFT, with a dipole correction and Gaussian smearing of 0.2 eV, extrapolated to none. r²SCAN+rVV10 relaxed the slabs at a cutoff of 570 eV with a shifted 2×2 mesh, and their energies are single points with a shifted 3×3 mesh. rev-vdW-DF2 and vdW-DF2 each relaxed the lowest structure and its references again, with no search of its own (so a looser form may be lower in it) and with the slab scaled to its own lattice, at 510 eV (570 for vdW-DF2). The free adsorbate is in a box, at Γ with 0.01 eV of smearing, relaxed from a conformer that the learned potential OrbMol chose. The DFT code's cutoffs are the middle of a smooth edge, and its single points have its search for lower electronic states. Its runs with the adsorbate are spin-polarised, with a free moment.", "slab": "The slab was cut from the bulk crystal, with 4 atomic layers. The lowest 2 are held at the bulk's places. Its pattern was then repeated in a wider cell. Its cell has 108 Cu, and one adsorbate on one side, which is 0.67 per nm².", "search": "The learned potential PET-MAD with D3 and another learned potential proposed poses from 240 starts and 48 further moves. DFT took a few steps in 11 trials, and went on to relax 5. The search was for the whole molecule, and didn't look for its reactions, whose products may lie much lower. One of DFT's starts was a structure from a separate study on the same slab. Starts were put in contact, so a barrier may lie between the gas and a structure here.", "known_errors": "Against 16 measured energies of NH₃ and small organic molecules on Cu, Ag, Au and Pt, r²SCAN+rVV10 failed our check. It missed them by 0.22 eV on average (31% of their mean), always binding too strongly, and changes between like cases by 0.22 eV (42%). The other methods' errors in the energies were 11% in rev-vdW-DF2, 34% in vdW-DF2 and 55% in RPBE (4 cases). None of those adsorbates had Mn. Against the RPA on its own structures, on Cu, Ru, Mo and TiN, r²SCAN+rVV10 bound molecules more strongly by 0.42 eV on average (44%, in 38 cases), and atoms and radicals by 0.45 eV (12%, in 17). rev-vdW-DF2 did so by 21% and 13%. In 70 random cases, two searches that were at least as thorough as this one differed by over 0.05 eV in five (by up to 1.2 eV, or about 50%), and in a sixth only one of them found a minimum with the molecule whole. So a lower structure is missed in a few per cent or more. In 25 cases, 1.3 to 2 times the area moved the energy by 0.02 eV on average (1%), and 0.19 at most. On ten metallic faces two more held layers moved CO's and O's energies by 0.06 eV on average (2%), and by 0.13 at most.", "doubts": ["Some of these results are doubtful; see the notes after them."], "adsorption_energy_eV": {"r²SCAN+rVV10": -2.41, "rev-vdW-DF2": -1.91, "vdW-DF2": -0.99}, "agreement": "The 3 functionals agree on the sign. They span 1.42 eV, or 59% of r²SCAN+rVV10's value.", "in_r²SCAN+rVV10": {"geometry": {"about": "A bond here is a distance within 0.4 Å of the sum of two covalent radii, or 0.3 Å with H.", "binding": "Its Mn is bonded to 3 Cu of the surface; 2 of its N are each bonded to 1 Cu of the surface. Within the adsorbate 1 Mn–N bond opened.", "bonds_to_the_surface": {"adsorbate Mn (which had bonds to 4 N) to surface Cu": {"ang": [2.53, 2.56, 2.88], "bond_index_ICOBI": [0.2, 0.2, 0.12]}, "adsorbate N (which had bonds to 2 C and 1 Mn) to surface Cu": {"ang": [2.01, 2.1], "bond_index_ICOBI": [0.23, 0.21]}}, "height_of_its_lowest_Mn_over_the_outermost_Cu_ang": 2.12, "its_most_changed_bonds_free_and_adsorbed_ang": {"Mn–N": [[2.087, 3.484], [2.093, 2.2], [2.093, 2.067], [2.087, 2.068]], "C–N": [[1.331, 1.383], [1.447, 1.495], [1.447, 1.483], [1.332, 1.305]], "C–H": [[1.09, 1.08], [1.099, 1.109], [1.094, 1.103], [1.092, 1.086]]}, "angles_free_and_adsorbed_deg": {"at its bonded N": [[91.3, 124.3, 143.7], [103.6, 111.9, 112.9]]}, "largest_move_in_the_slab_but_for_H_ang": {"Cu": 0.33}, "shortest_distance_to_its_periodic_images_ang": 2.43}, "parts_of_the_energy_eV": {"straining_the_slab": 0.33, "straining_the_adsorbate": 2.78, "between_its_periodic_images_without_the_slab": -0.09, "joining_the_two_in_those_shapes": -5.43}, "rVV10's_term_within_the_whole_eV": -1.54, "bader_charges_e": {"net_on_the_adsorbate's_atoms": -0.01, "at_its_closest_bonds_before_and_after": {"adsorbate N (which had bonds to 2 C and 1 Mn)": [-1.33, -1.24], "adsorbate Mn (which had bonds to 4 N)": [1.39, 1.21], "surface Cu": [-0.03, -0.15]}}, "dipole_of_the_free_adsorbate_debye": 0.09, "work_function_clean_and_covered_eV": [4.94, 3.48], "d_band_centre_of_the_clean_site_from_the_fermi_level_eV": {"Cu": -2.6}, "moments_muB": {"free_adsorbate": 5.0, "clean_slab": 0.0, "slab_with_the_adsorbate": 4.69, "of_which_on_the_adsorbate_by_hirshfeld": 4.58}, "other_relaxed_structures": [{"binding": "Its Mn is bonded to 3 Cu of the surface; 1 of its N is bonded to 2 Cu of the surface. Within the adsorbate 1 Mn–N bond opened.", "closest_bonds": ["adsorbate Mn (which had bonds to 4 N) to surface Cu, 2.58 Å", "adsorbate N (which had bonds to 2 C and 1 Mn) to surface Cu, 2.08 Å"], "energy_from_the_same_zero_eV": -2.01}, {"binding": "Its Mn is bonded to 2 Cu of the surface.", "closest_bonds": ["adsorbate Mn (which had bonds to 4 N) to surface Cu, 3.06 Å", "adsorbate Mn (which had bonds to 4 N) to surface Cu, 3.07 Å"], "energy_from_the_same_zero_eV": -1.69}], "structure": {"about": "In Å, from the slab's nearest atom, with z along the outward normal.", "cell_ang": [[13.081, 0.0, 0.0], [-6.541, 11.329, 0.0], [0.0, 0.0, 30.0]], "adsorbate": ["Mn -2.36 2.46 1.95", "C 1.87 3.34 3.18", "C 0.35 3.38 3.12", "C -0.11 4.77 2.71", "N -0.18 2.30 2.23", "C -0.02 1.04 2.78", "C -0.06 0.92 4.28", "N 0.09 -0.01 2.00", "C 0.33 -1.37 2.54", "C 1.64 -1.50 3.31", "C -0.87 -2.06 3.19", "H 2.25 2.34 3.42", "H 2.29 3.62 2.20", "H 2.25 4.04 3.92", "H -0.05 3.22 4.13", "H -1.18 4.84 2.55", "H 0.42 5.11 1.80", "H 0.17 5.49 3.49", "H 0.85 1.31 4.74", "H -0.18 -0.11 4.59", "H -0.91 1.49 4.66", "H 0.52 -1.96 1.62", "H 1.91 -2.56 3.38", "H 1.60 -1.10 4.33", "H 2.45 -1.00 2.77", "H -0.67 -3.13 3.24", "H -1.76 -1.92 2.57", "H -1.09 -1.72 4.20", "C -5.53 -0.07 3.28", "C -4.03 0.10 3.56", "C -3.66 -0.46 4.93", "N -3.51 1.44 3.33", "C -4.00 2.59 3.81", "C -5.15 2.67 4.78", "N -3.39 3.65 3.29", "C -3.74 5.05 3.50", "C -5.22 5.39 3.31", "C -3.18 5.61 4.81", "H -5.80 0.45 2.35", "H -5.76 -1.13 3.13", "H -6.16 0.30 4.08", "H -3.51 -0.51 2.81", "H -2.60 -0.31 5.14", "H -4.23 0.00 5.74", "H -3.87 -1.54 4.96", "H -5.20 1.78 5.40", "H -5.05 3.54 5.42", "H -6.09 2.75 4.23", "H -3.22 5.58 2.69", "H -5.64 4.84 2.47", "H -5.82 5.18 4.20", "H -5.32 6.46 3.09", "H -2.11 5.41 4.89", "H -3.67 5.16 5.68", "H -3.34 6.69 4.86"], "nearest_atoms_of_the_slab": ["Cu 0.00 0.00 0.00", "Cu 0.00 -2.58 -0.23", "Cu 0.00 5.04 -0.21", "Cu -0.04 2.52 0.15", "Cu 2.19 3.77 -0.19", "Cu -2.23 1.21 -0.25", "Cu -2.21 3.78 -0.24", "Cu 2.22 -1.29 -0.22", "Cu -6.54 1.25 -0.18", "Cu -2.21 -1.29 -0.20", "Cu -4.35 2.50 -0.13", "Cu 2.19 6.29 -0.19", "Cu -4.36 5.02 -0.17", "Cu -4.37 -0.03 -0.17", "Cu -6.54 3.75 -0.18", "Cu 2.19 -3.80 -0.19", "Cu -6.54 6.26 -0.18", "Cu -2.19 6.29 -0.19", "Cu -6.54 -1.28 -0.18", "Cu 0.00 7.55 -0.19", "Cu 2.21 1.24 -0.18", "Cu 4.37 2.50 -0.18", "Cu -2.18 -3.80 -0.18", "Cu 4.37 5.02 -0.18", "Cu 4.37 -0.02 -0.18", "Cu -4.36 -2.54 -0.17", "Cu 4.37 -2.54 -0.17"]}}, "as_the_other_functionals_relaxed_it": {"rev-vdW-DF2": {"lattice_longer_by_percent": 1.3, "bond_from_its_Mn_to_Cu_ang": 2.54}, "vdW-DF2": {"lattice_longer_by_percent": 5.4, "bond_from_its_Mn_to_Cu_ang": 2.64}}, "orbital_levels_from_the_vacuum_eV": {"about": "An empty level within 1.2 eV of the vacuum is left out.", "r²SCAN+rVV10": {"free_adsorbate": {"highest_filled": -4.24}}}, "notes_on_the_results": {"doubts": ["It counts as whole, but has 1 Mn–N bond stretched by over 18%, and so has gone part of the way to a reaction."]}, "runs_below": "They are those on the slab with its adsorbate, and any that ran out of memory. The references' had like inputs, and are left out with their warnings. The first steps were stopped after six on purpose, which the DFT code can call a failure.", "run_times": ["relaxations with a learned potential, and not DFT (163 atoms): 66 s on one shared H100.", "search for poses with the learned potential PET-MAD-S 1.6.0 and D3 (163 atoms): 3,853 s on 16 vCPUs (AMD EPYC).", "r²SCAN+rVV10 first steps from several poses in the DFT code, 3 runs (163 atoms): 1,221 to 4,085 s each on 16 vCPUs (AMD EPYC).", "r²SCAN+rVV10 relaxation, 5 runs (163 atoms): 1,086 to 2,108 s each on 16 vCPUs (AMD EPYC, Intel Xeon).", "r²SCAN+rVV10 single point, 3 runs (163 atoms): 715 to 1,219 s each on 32 vCPUs (AMD EPYC, Intel Xeon).", "rev-vdW-DF2 relaxation (163 atoms): 543 s on 16 vCPUs (AMD EPYC).", "rev-vdW-DF2 single point (163 atoms): 534 s on 32 vCPUs (Intel Xeon).", "vdW-DF2 relaxation (163 atoms): 1,774 s on 16 vCPUs (Intel Xeon).", "vdW-DF2 single point (163 atoms): 510 s on 60 vCPUs (AMD EPYC)."]}